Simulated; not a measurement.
{"formula": "Y2ScTe", "space_group": "Amm2", "property": "optical response and colour of a metal", "method": {"name": "r²SCAN+rVV10", "program": "dft", "known_error": "In our tests on 21 metals, its reflectance near 633 nm missed the measured one by 4 percentage points in the median, but by 19 to 28 in copper, TiN and AuAl₂, and in an earlier test by 38 in VN."}, "notes": ["The spectrum is that of independent particles, without local fields or spin–orbit coupling. The free electrons' damping isn't calculated, but taken as 0.1 eV. The transitions between bands are smeared by 0.1 eV, and their lifetimes, which would smooth peaks and dips, are left out.", "A reflectance is a flat surface's at normal incidence, and the colour is that of its mirror reflection in daylight. They and ε are means over polarisations. The film is free-standing and has that mean ε, and the sunlight is AM1.5G. The sphere is far smaller than the wavelength, and a value for a range is a mean over photon energy. The dip is the lowest clear local minimum from 390 to 750 nm, and its place is only rough.", "The lowest plasmon is taken as the first energy at which ε₁ rises through zero with an ε₂ under 2, or under 5 if that zero is sharp. The strongest peak of energy loss can lie far higher."], "values": {"unscreened_plasma_energy_of_free_electrons_eV": 1.92, "least_unscreened_plasma_energy_over_polarisations_eV": 1.1, "polarisation_of_plasmon_and_onset": "along b", "lowest_plasmon_eV": 2.58, "interband_onset_eV": null, "width_of_clear_window_above_plasmon_eV": 0.0, "reflectance_percent": {"450 nm": 38, "550 nm": 53, "633 nm": 56, "650 nm": 55}, "permittivity_at_633_nm": {"ε1": -2.8, "ε2": 18}, "dip_in_reflectance": {"wavelength_nm": 420, "reflectance_percent": 35}, "interband_ε2": {"0.5 eV": 46, "0.75 eV": 38, "1 eV": 37, "1.25 eV": 25, "1.5 eV": 20, "2 eV": 17, "3 eV": 8.1, "5 eV": 7.5}, "plasmonic_quality_−ε1/ε2_at_633_nm": 0.16, "colour_CIELAB": {"L*": 77, "a*": -3, "b*": 15, "C*": 15}, "sunlight_absorbed_by_an_opaque_piece_percent": 47, "daylight_through_a_10_nm_film_percent": 32, "width_of_hyperbolic_range_eV": 0.0, "absorption_of_a_small_sphere_in_water_um2_per_um3": {"400 to 700 nm": 23, "700 to 1350 nm": 5.8}, "mean_interband_ε2_from_800_to_2500_nm": 33}, "structure": {"cell": {"a": 4.684, "b": 3.952, "c": 11.82}, "sites": [["Y", "2a", 0, 0, 0], ["Y", "2b", 0.5, 0, 0.306], ["Sc", "2a", 0, 0, 0.7282], ["Te", "2b", 0.5, 0, 0.5808]], "relaxed_in": "r²SCAN+rVV10", "starting_structure": "a calculated one from the Alexandria database"}, "ground_state": {"method": "r²SCAN+rVV10", "program": "dft", "energy_above_hull_meV_per_atom": 87, "magnetic_order": "none"}, "notes_on_the_results": {"notes": ["The free electrons' plasma energy is 1.92 eV (1.4 along a, 2.8 along b and 1.1 along c). The plasmon is given for light polarised along b, where the crystal conducts best. That polarisation's ε₁ first rises through zero at 0.45 eV, but with an ε₂ of 37 that is too damped to count as a plasmon. The lowest zero that is sharp, or has little loss, is the plasmon at 2.58 eV. By axis, the lowest plasmons are: none under 8 eV (a zero at 2.81 eV is too damped) along a, 2.58 eV (a zero at 0.45 eV is too damped) along b and none under 8 eV (a zero at 3.11 eV is too damped) along c.", "For light polarised along b, the ε₂ of the transitions between bands is already over 1 at 0.3 eV, the lowest energy that is looked at, so no onset is given. It is over 1 at the plasmon, so no clear window, in which it would stay under 1, opens there.", "At 633 nm, by axis, ε is −0.53 + 15i along a, −7.6 + 16i along b and −0.26 + 22i along c. Depending on the polarisation, it reflects 50% along a, 61% along b and 56% along c, a contrast of 11 points.", "The absorption of a small sphere of it in water has no strong, clear peak between 0.5 and 5 eV, but rises to 56 μm² per μm³ by 5 eV. The sphere's plasmon needs ε₁ near −3.5 and a small ε₂.", "From 1.00 eV to 1.95 eV, ε₁ is negative for one polarisation and positive for another, and that is the widest of several such stretches. But to count as hyperbolic it has to be larger in size than ε₂ in both, and no such range is 0.05 eV wide. Within that stretch it comes nearest at 1.14 eV, where ε is −10 + 36i along a, 0.10 + 30i along b and 8.1 + 29i along c."]}, "run_times": {"this_property": ["r²SCAN+rVV10 single point with independent-particle optics (4 atoms, 540 k-points, 270-point k-mesh for the optics, 71 bands, k·p interpolation between the k-points): 42 s on 4 vCPUs (AMD EPYC)."]}}